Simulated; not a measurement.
{"formula": "GaTiV2O6", "space_group": "R3", "property": "magnetocrystalline anisotropy and orbital moments", "method": {"name": "r²SCAN with spin–orbit coupling, in the projected form, by second variation, without the spins' canting", "program": "dft", "known_error": "Our tests hardly cover such a crystal, and so don't give its error. r²SCAN has no unique form for spins that can tilt. On 60 random magnets with small cells, in the DFT code but with older PAW data and coarser k-meshes, the spin–orbit part in its multicollinear form, which we trust less, differed from the projected form's by a median of 21%, and had the other sign for 6."}, "notes": ["The anisotropy is for 0 K, and includes the dipolar energy. We haven't tested the orbital moments against measurements.", "The remaining notes are on the crystal's structure and ground state.", "In our tests on oxides, the gap in r²SCAN with a U missed measured ones by 0.5 eV on average, and was about as often too wide as too narrow.", "r²SCAN+U can choose the wrong magnetic order, or give one to a crystal that really has none."], "caution": "Some of these results are doubtful; see the notes after them.", "values": {"anisotropy_constant_MJ_per_m3": -0.25, "anisotropy_energy_meV_per_magnetic_atom": -0.08, "easy_plane_at_right_angles_to": "c", "direction_is_clear_of_the_known_error": null, "orbital_moments_μB": {"spins along c": {"Ti": -0.001, "V1": -0.023, "V2": -0.027}, "spins along a": {"Ti": -0.003, "V1": -0.035, "V2": -0.028}}}, "structure": {"cell": {"a": 5.056, "c": 13.846}, "sites": [["Ga", "3a", 0, 0, 0], ["Ti", "3a", 0, 0, 0.4986], ["V", "3a", 0, 0, 0.2951], ["V", "3a", 0, 0, 0.7943], ["O", "9b", 0.0275, 0.6794, 0.5624], ["O", "9b", 0.0431, 0.3583, 0.0597]], "relaxed_in": "r²SCAN+U (U = 1.4 eV on Ti and 1 eV on V)", "starting_structure": "a calculated one from the Alexandria database"}, "ground_state": {"method": "r²SCAN+U", "program": "dft", "energy_above_hull_meV_per_atom": 62, "magnetic_order": "antiferromagnetic", "kind_of_order_is_decided_in_this_method": false}, "notes_on_the_results": {"notes": ["In the calculated order, spins are opposed in half of the V1–V2 pairs at 3.72 Å and in none of the V1–V1 pairs at 5.06 Å. An element's sites are numbered as they come in the structure. The real crystal's pattern can be another.", "These values may be far off, even in sign, since it is an insulator whose V has 2 of one spin's d orbitals, and none of the other's, over 80% full.", "Spin–orbit coupling is added to the collinear state by second variation. In r²SCAN the spin moments within atomic spheres are Ti ±0.11, V1 ±1.57, V2 ±1.90 μB. This calculation leaves out the U, so its moments and gap differ from the ground state's. Without spin–orbit coupling, and on a rough k-mesh, the gap is about 0.4 eV.", "The spins come out lying in the plane at right angles to c. Along c they cost 0.080 meV per magnetic atom more, so K = −0.251 MJ/m³. In our tests on insulators semilocal functionals have missed by as much as this K, so which direction is easiest is in some doubt.", "In meV per magnetic atom, the energy along a less that along c is made of −0.060 from spin–orbit coupling in second variation and −0.020 from the dipolar fields between the atoms (without a sample's shape). Half the change in each element's spin–orbit energy is Ga +0.001, Ti −0.001, V −0.058, O −0.001. That splits what two elements cause together equally between them, and would add up to the first part if second order were exact.", "Orbital moments are means over a site's atoms, projected on orthogonalised (Löwdin) atomic orbitals, in second variation, and positive where parallel to the atom's spin.", "The dipolar part is summed over the spin density of the run without spin–orbit coupling. It leaves out each atom's field on itself, taking an atom to be all the points that lie nearest to it.", "In its projected form, r²SCAN sees the spin density only along the direction that is being tested, so a tilt of the spins away from that direction has no exchange field. Symmetry lets the spins cant when they lie along some of these directions. The projected form leaves out the energy of that canting, which can exceed the whole anisotropy, and reverse its sign. Second variation in the multicollinear form, which includes canting but can also give an ion a false anisotropy, above all one of spin ½, would make the whole energy along a less that along c −0.055 meV per magnetic atom, in place of −0.080.", "The finest k-mesh has 648 points, with a smearing of 0.05 eV. The directions are compared by their free energies at that smearing. The PAW data and the cutoff, of 594 eV, are the defaults of the DFT code."]}, "run_times": {"this_property": ["r²SCAN single point (20 atoms, 81 k-points, spin-polarised): 23 s on 4 vCPUs (Intel Xeon).", "NumPy and SciPy, dipolar sum over the spin density: 10 s on 4 vCPUs (Intel Xeon).", "r²SCAN single point with force-theorem magnetic anisotropy, continued from the converged state, 3 runs (20 atoms, 81 k-points, spin-polarised): from 78 s to 5.3 min (648-point k-mesh for the non-self-consistent bands) on 4 vCPUs (Intel Xeon), summing to 12 min.", "Together these used 50 vCPU-minutes."]}}